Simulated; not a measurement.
{"formula": "Zn2SiO4", "space_group": "R-3", "property": "relaxed structure and ground state", "method": {"name": "RPBE", "program": "dft", "in_general": "The crystal is relaxed with density functional theory in a plane-wave PAW code, using RPBE, a GGA functional, with spin. DFT starts from a learned potential's guess (PET-MAD or PET-OMat) where that lies near the starting structure, and from the starting structure too where the guess goes far. A few collinear magnetic orders are tried wherever a moment survives, and the relaxation keeps the starting symmetry unless such an order lowers it. All this is at 0 K, for perfectly ordered crystals, without zero-point energy, spin–orbit coupling, a Hubbard U or long-range dispersion forces."}, "values": {"volume_Å3_per_atom": 13.31, "density_g_per_cm3": 3.97, "formation_energy_eV_per_atom": -1.906, "band_gap_eV": 2.77, "least_direct_gap_eV": 2.77, "magnetic_order": "none"}, "structure": {"cell": {"a": 14.272, "c": 9.506}, "sites": [["Zn", "18f", 0.013, 0.2082, 0.0839], ["Zn", "18f", 0.0212, 0.2131, 0.4183], ["Si", "18f", 0.0129, 0.2092, 0.7507], ["O", "18f", 0.0022, 0.3197, 0.7484], ["O", "18f", 0.0741, 0.2048, 0.8962], ["O", "18f", 0.0785, 0.2051, 0.6081], ["O", "18f", 0.1033, 0.2151, 0.2486]], "relaxed_in": "RPBE", "starting_structure": "a measured one from the Crystallography Open Database", "before_relaxation": {"space_group": "R-3", "cell": {"a": 13.948, "c": 9.315}, "sites": [["Zn", "18f", 0.0174, 0.2091, 0.0846], ["Zn", "18f", 0.0231, 0.215, 0.4186], ["Si", "18f", 0.0161, 0.2116, 0.7506], ["O", "18f", 0.0042, 0.322, 0.751], ["O", "18f", 0.0773, 0.2056, 0.8964], ["O", "18f", 0.0836, 0.2092, 0.6074], ["O", "18f", 0.106, 0.2164, 0.2505]]}}, "measured": ["Measured at an unlisted temperature: a = 13.948 Å and c = 9.315 Å (Klaska et al., Acta Crystallographica B, 1978; COD 9007627). The relaxed volume is 6.8% larger. In the measured cell, the relaxed fractional coordinates put every atom within 0.07 Å of its measured place."], "notes_on_the_results": {"notes": ["Relaxed Zn₂SiO₄: space group R-3, 42 atoms in the primitive cell, 13.31 Å³ per atom, 3.97 g/cm³", "Neighbours: Zn1 and Zn2 have 4 O at 1.98 to 2.04 Å [ZnO₄ tetrahedron, angles 104 to 118°]. Si has 4 O (1 at 1.65 and 3 at 1.66 Å) [SiO₄ tetrahedron]. O1, O2, O3 and O4 have 1 Si at 1.65 to 1.66 Å and 2 Zn at 1.98 to 2.04 Å. The shortest Zn–Si distance is 3.16 Å and Zn–Zn 3.18 Å.", "Formation energy: −1.906 eV per atom, from hcp Zn (space group P6_3/mmc), Si (space group Fd-3m) and O₂ molecules.", "Magnetism: no moments survive from a start with parallel spins.", "Band gap (RPBE): 2.77 eV, direct, at Γ."]}, "run_times": {"this_calculation": ["The learned potential PET-MAD, first guess at the structure, which DFT may not use (42 atoms): 16 s on 4 vCPUs (AMD EPYC).", "RPBE single point, 2 runs (42 atoms): 7 s (80 k-points) and 8 s (3×3×3 k-mesh, spin-polarised) on 16 vCPUs (AMD EPYC).", "RPBE relaxation (42 atoms, 3×3×3 k-mesh, 6 steps): 10 s on 16 vCPUs (AMD EPYC).", "RPBE single point with band energies (42 atoms, 3×3×3 k-mesh, bands at 47 k-points): 11 s on 16 vCPUs (AMD EPYC).", "RPBE single point with band energies (42 atoms, 3×3×3 k-mesh, bands at 3 k-points): 11 s on 4 vCPUs (AMD EPYC).", "Together these used 11 vCPU-minutes."]}}